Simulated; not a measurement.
{"formula": "Sr3Zn2P4", "space_group": "C2/m", "property": "lattice thermal conductivity", "of": {"temperature_K": 600}, "method": {"name": "the phonons' Boltzmann equation with three-phonon, four-phonon and isotope scattering but none by electrons, and wave-like tunnelling between branches, on forces from r²SCAN", "program": "The DFT code, phono3py 4.13 and FourPhonon 1.3, with our own scripts for the force constants", "known_error": "In our test of r²SCAN near 300 K on 7 crystals with such strongly damped phonons, it was typically a factor of 1.4 from the measured value, and mostly too low. None of those was a metal or a magnet, or held hydrogen."}, "notes": ["The crystal is taken as perfectly ordered, and any mixing of its elements on one kind of site, as in a solid solution, would usually lower the conductivity, and greatly if their masses differ widely.", "The conductivity is a mean over directions, for the perfect lattice as it is at 0 K, whether or not that survives to this temperature.", "The force constants were fitted to the forces in 158 randomly displaced supercells, without the long-range forces of Born charges, which need a gap.", "In r²SCAN the crystal has no gap, or one of under 0.1 eV. Heat that electrons carry, which is most of a good metal's, is left out, and so is their scattering of phonons. In our test, InAs, InSb and black phosphorus, whose calculated gaps are under 0.1 eV, came within 13% of their measured conductivities. Cu, TiC and θ-TaN came within 15% of the lattice's part in published calculations that have that scattering, but W was 4 times as high. Al was about 2 to 3.5 times as high as published even without it. TiN, HfN, TaC and NbC, which were checked for their high values, were 4 to 9 times as high as published lattice parts.", "The strongest bonds set the cubic forces' share, which says little of a loosely held atom.", "The carriers' medians are weighted by the heat that each mode carries, and that of the free path needn't be the product of the other two. These medians follow whichever modes still carry the heat, so more scattering can raise them.", "Branches are counted from the lowest at each wavevector.", "The phonons' mesh has 1,350 wavevectors, and a listed mode's share of the heat is that of all its equivalent wavevectors together. The modes nearest Γ also stand for the longer waves that the mesh misses, so their shares, and those of the lowest frequencies, depend on the mesh.", "Tunnelling between branches is in the conductivity, and is left out of the shares of the heat and of the medians.", "An element's sites are numbered in the order in which the structure lists them.", "The heat capacity and the diffusivity too are the vibrations' alone.", "The supercells' electrons are smeared by 0.2 eV, which weakens any anomaly that comes from the Fermi surface.", "Wavevectors q are in the reciprocal axes of the conventional cell."], "caution": "Some of these results are doubtful; see the notes after them.", "structure": {"cell": {"a": 15.799, "b": 4.2, "c": 6.749, "beta": 112.94}, "sites": [["Sr", "2a", 0, 0, 0], ["Sr", "4i", 0.143, 0, 0.5756], ["Zn", "4i", 0.3287, 0, 0.0339], ["P", "4i", 0.2061, 0, 0.1783], ["P", "4i", 0.4897, 0, 0.3253]], "relaxed_in": "r²SCAN", "starting_structure": "a calculated one, made by putting other elements into a structure from the Materials Project or the Crystallography Open Database and relaxing it with the learned potential PET-OMat"}, "values": {"conductivity_W_per_m_K": 1.7, "conductivity_by_axis_W_per_m_K": {"a": 1.5, "b": 2.0, "c": 1.4}, "principal_conductivities_W_per_m_K": [1.4, 1.6, 2.0], "isotopically_pure_conductivity_W_per_m_K": 1.7, "conductivity_in_100_nm_grains_W_per_m_K": 1.4, "conductivity_by_axis_within_one_100_nm_grain_W_per_m_K": {"a": 1.2, "b": 1.7, "c": 1.1}, "frequency_below_which_heat_is_carried_in_100_nm_grains_cm-1": {"50%": 61, "90%": 145}, "percent_of_heat_by_the_lowest_three_branches_in_100_nm_grains": 75, "lattice_thermal_diffusivity_mm2_per_s": 0.93, "isochoric_heat_capacity_MJ_per_m3_K": 1.78, "heat_carriers": {"median_free_path_nm": 15, "median_speed_km_per_s": 2.6, "median_lifetime_ps": 4.8, "percent_of_heat_capacity_that_carries_half_the_heat": 0.95}, "frequency_below_which_heat_is_carried_cm-1": {"50%": 54, "90%": 134}, "percent_of_heat_by_frequency_cm-1": {"0 to 20": 7, "20 to 40": 27, "40 to 60": 24, "60 to 80": 20, "80 to 100": 8, "100 to 120": 3, "120 to 140": 3, "140 to 160": 4, "160 to 180": 2, "over 180": 4}, "percent_of_heat_by_branch": {"1": 26, "2": 24, "3": 29, "4": 3, "5": 2, "6": 1, "7 to 27": 14}, "modes_that_carry_the_most_heat": [{"branch": 3, "at": "q = (0, 1/15, 0)", "equivalent_wavevectors": 2, "frequency_cm-1": 27, "speed_km_per_s": 5.0, "lifetime_ps": 22, "percent_of_heat": 2.1}, {"branch": 3, "at": "q = (1/5, 1/15, 0)", "equivalent_wavevectors": 4, "frequency_cm-1": 36, "speed_km_per_s": 5.0, "lifetime_ps": 13, "percent_of_heat": 2.0}, {"branch": 3, "at": "q = (0, 0, 1/9)", "equivalent_wavevectors": 2, "frequency_cm-1": 30, "speed_km_per_s": 5.0, "lifetime_ps": 20, "percent_of_heat": 1.9}, {"branch": 3, "at": "q = (1/5, 0, −1/9)", "equivalent_wavevectors": 2, "frequency_cm-1": 28, "speed_km_per_s": 4.7, "lifetime_ps": 21, "percent_of_heat": 1.8}, {"branch": 3, "at": "q = (1/5, 0, 0)", "equivalent_wavevectors": 2, "frequency_cm-1": 24, "speed_km_per_s": 5.2, "lifetime_ps": 18, "percent_of_heat": 1.4}, {"branch": 3, "at": "q = (1/5, 1/15, −1/9)", "equivalent_wavevectors": 4, "frequency_cm-1": 39, "speed_km_per_s": 4.7, "lifetime_ps": 9.4, "percent_of_heat": 1.4}, {"branch": 3, "at": "q = (0, 1/15, 1/9)", "equivalent_wavevectors": 4, "frequency_cm-1": 42, "speed_km_per_s": 5.0, "lifetime_ps": 7.8, "percent_of_heat": 1.3}, {"branch": 2, "at": "q = (1/5, 0, 0)", "equivalent_wavevectors": 2, "frequency_cm-1": 15, "speed_km_per_s": 3.2, "lifetime_ps": 39, "percent_of_heat": 1.2}], "heat_capacity_weighted_anharmonic_linewidth_percent_of_frequency": 4.7, "cubic_forces_at_classical_thermal_displacements_percent_of_harmonic": 29, "four_phonon_percent_of_heat_carrying_phonons_scattering": 10, "tunnelling_percent_of_conductivity": 11}, "ground_state": {"method": "r²SCAN", "program": "dft", "energy_above_hull_meV_per_atom": 2, "magnetic_order": "none"}, "notes_on_the_results": {"notes": ["The direction of the lowest principal value lies 13° from c.", "The conductivity would be 11% higher without four-phonon scattering, and 1% lower in the relaxation-time approximation.", "Our own correction for the longest sound waves, which phono3py's mesh samples poorly, gives 9% of the conductivity.", "The grains' walls are taken to scatter every phonon. The conductivity in grains includes 0.19 W/(m K) of tunnelling, which was calculated again with the walls' scattering added to the modes' widths. The values by axis within one grain include tunnelling.", "Tunnelling isn't calculated again for the mean values without four-phonon scattering and with one isotope of each element, but is held at 0.19 W/(m K).", "By the fitted force constants, the lowest optical mode at Γ is 87 cm⁻¹, moving the atoms mostly along b, with 87% of its kinetic energy on Sr (76% on Sr1 and 11% on Sr2); and the lowest mode of the waves that double the cell, at q = (1, 0, 1/2), is 56 cm⁻¹, moving the atoms mostly along b, with 43% of its kinetic energy on Sr (43% on Sr2), 37% on Zn and 20% on P (13% on P1). A mode can be low because its atoms are heavy, so these shares needn't show which atom is held most loosely.", "At 600 K its phonons are strongly damped. Heat then also shifts their frequencies, which is left out, and can change the value by a third or more.", "A separate calculation of its harmonic spectrum, by frozen waves, found no imaginary mode at its own wavevectors.", "The remaining notes are on the crystal's structure and ground state.", "The ground state's bands, in r²SCAN, touch or overlap only slightly, and that functional can close a real gap."]}, "run_times": {"this_property": ["Drawing of randomly displaced supercells: 2 s on 4 vCPUs (AMD EPYC).", "r²SCAN single point, 162 runs: from 9 s (27 atoms, 3×3×3 k-mesh) to 38 s (45 atoms, 48 k-points) on 16 vCPUs, summing to 43 min.", "phono3py and FourPhonon, phonon Boltzmann transport with three-phonon scattering and randomly sampled four-phonon processes, after a fit of force constants to given forces (9 atoms, 1,350 three-phonon q-points): 5.0 min on 16 vCPUs (Intel Xeon).", "Together these used 13 vCPU-hours."]}}